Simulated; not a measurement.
{"material": "Imma BaAg₂(121) on I4/mmm Gd₂BiO₂(101)", "family": "joints between two conductors", "design": {"substrate": "Gd2BiO2", "film": "BaAg2", "fit": 1}, "method": "One abrupt interface between two stoichiometric slabs in vacuum, at 0 K, with the film strained to the substrate. Indices are on the axes of each space group's standard setting. Each crystal was relaxed beforehand in r²SCAN+rVV10 in VASP. The learned potential PET-MAD ranked its faces and endings, and with D3 chose the arrangement, and but for magnetic metals and some other magnets set the film's thinning and inner displacements and each slab's far face, which DFT holds as they are. r²SCAN+rVV10 in our DFT code (PAW, 480 eV, dipole correction) relaxed up to 6 Å on each side of the interface, and the same atoms of each slab alone, for up to three pairs of endings. The values are those of the pair with the highest work of separation less the cost of its two cuts, which is the potential's less what the bare slabs gain in DFT.", "check_against_measurements": {"summary": "The works were compared with published values for 30 pairs. The 6 pairs of solid elements, whose values rest on estimated surface energies, were 0.27 J/m² off (root mean square), but the 24 of a metal on a carbide, nitride or boride, mostly measured as liquid drops and then raised by 28% (the median by which the solid metals' calculated surface energies exceed their liquids' measured surface tensions), were 1.3 J/m² too high on average, and their differences hardly beat predicting none (1.15 against 1.26 J/m²). The work functions of 41 faces, nearly all of elements, were 0.31 eV off, and 0.11 eV too low on average. Works between other compounds, and the distance, are unchecked. About a fifth of the library was added after this comparison: most of its magnets, ordered alloys and semimetals, every crystal of over 24 atoms, and those with Pr, Nd or a noble gas.", "properties": {"work of separation": {"bar": "missed, with an error in a change of 1.18 J/m², against a bar of 0.45 and 1.44 for predicting no change", "least_change_taken_as_resolved": "1.45 J/m²"}, "contact potential": {"bar": "missed, with an error in a change of 0.41 eV, against a bar of 0.30 and 0.82 for predicting no change", "least_change_taken_as_resolved": "0.45 eV"}}}, "known_limit": "Where our DFT code holds a lanthanide's 4f shell in the core, it uses pslibrary's PAW files with an added f projector. That projector was set by agreement with VASP, so a repeat in VASP isn't wholly independent.", "warnings": ["The 4f electrons of Gd are held in the core, as for a trivalent atom, by pslibrary's PAW files with an added f projector that was set by agreement with VASP.", "Nothing tests how far the two crystals would react in time, or whether this interface could be grown. Other faces, endings or oxygen contents can give very different values."], "substrate": {"formula": "Gd2BiO2", "space_group": "I4/mmm", "lattice_lengths_A": [3.882, 3.882, 13.511], "face": "(101)", "cells_in_the_ending": 1, "outer_planes_before_relaxing": "Bi, O at 0.9 Å, Gd at 1.2 Å, Gd at 2.5 Å", "on_the_relaxed_bare_face": "each element's outermost atom lies at a depth of 0.0 Å for Bi, 0.1 Å for O and 0.3 Å for Gd", "bare_work_function_eV": 3.64}, "film": {"formula": "BaAg2", "space_group": "Imma", "lattice_lengths_A": [4.95, 7.989, 8.359], "face": "(121)", "cells_in_the_ending": 1, "outer_planes_before_relaxing": "Ag, Ba₂Ag₂ at 0.8 Å, Ag at 1.6 Å, Ag at 2.9 Å", "on_the_relaxed_bare_face": "each element's outermost atom lies at a depth of 0.0 Å for Ag and 0.3 Å for Ba", "note": "The lattice lengths are the unstrained crystal's, and the bare levels the strained film's.", "bare_work_function_eV": 2.64}, "fit": "3 cells of BaAg₂(121) on 6 of Gd₂BiO₂(101), with [3-1-1] along [13-1], in 163.7 Å² and 192 atoms; the film is strained by −0.1% and −3.7% in the plane and +2.4% along its normal", "values": {"work_of_separation_J_per_m2": 1.04, "shortest_distance_across_A": 2.63, "contact_potential_eV": -1.0}, "standard_errors": {}, "definitions": {"work_of_separation_J_per_m2": "The energy to part the interface into two relaxed slabs, with the film still strained.", "shortest_distance_across_A": "The shortest distance between an atom of the substrate and one of the film.", "contact_potential_eV": "The film's work function less the substrate's, on the bare faces that join."}, "search": ["the learned potential PET-MAD, with D3's dispersion, relaxed 48 placings of 3 pairs of endings, and has a work of separation of 1.03 J/m² for this one", "Gd₂BiO₂ ends, before relaxing and in one cell of its face, in Bi, O at 0.9 Å, Gd at 1.2 Å, Gd at 2.5 Å", "BaAg₂ ends, before relaxing and in one cell of its face, in Ag, Ba₂Ag₂ at 0.8 Å, Ag at 1.6 Å, Ag at 2.9 Å", "the potential has no spin, and was given Y in place of Gd"], "other_endings": ["in the same DFT with Gd₂BiO₂ ending in Gd, O at 0.3 Å, Bi at 1.2 Å, O at 2.2 Å, which ranks 0.09 J/m² behind: contact potential −0.05 eV and work of separation 1.06 J/m², with a bare work function of 2.68 eV for Gd₂BiO₂ and Ba–O nearest across (its joined cell's furthest atom, of Ba, moved 1.53 Å; less sure, for a rearranged joined cell)", "in the same DFT with Gd₂BiO₂ ending in O, Gd at 0.3 Å, Gd at 1.6 Å, O at 1.9 Å, which ranks 0.31 J/m² behind: contact potential +0.52 eV and work of separation 0.72 J/m², with a bare work function of 2.12 eV for Gd₂BiO₂ and Ag–O nearest across (its joined cell's furthest atom, of Ag, moved 0.48 Å)"], "bonding": "shortest distance across 2.63 Å (Ag–O, the film's atom first); contacts within 1.17 times their covalent radii and 0.7 Å of both atoms' shortest: Ba–O 2.4 per nm² at 2.66–3.13 Å, Ag–Bi 5.5 per nm² at 2.90–3.43 Å, Ag–Gd 3.7 per nm² at 3.22–3.91 Å, Ba–Bi 1.8 per nm² at 3.36–3.70 Å, Ba–Gd 0.6 per nm² at 3.73 Å", "structure": {"cell_A": [[-5.823, 7.029, 0.0], [-11.646, -14.058, 0.0], [0.0, 0.0, 40.32]], "symbols": "O Gd Gd O Bi O Gd Gd O Bi O Gd Gd O Bi O Gd Gd O Bi O Gd Gd O Bi O Gd Gd O Bi O Gd Gd O Bi O Gd Gd O Bi O Gd Gd O Bi O Gd Gd O Bi O Gd Gd O Bi O Gd Gd O Bi O Gd Gd O Bi O Gd Gd O Bi O Gd Gd O Bi O Gd Gd O Bi O Gd Gd O Bi O Gd Gd O Bi O Gd Gd O Bi O Gd Gd O Bi O Gd Gd O Bi O Gd Gd O Bi O Gd Gd O Bi O Gd Gd O Bi Ag Ag Ba Ba Ag Ag Ag Ag Ba Ba Ag Ag Ag Ag Ba Ba Ag Ag Ag Ag Ba Ba Ag Ag Ag Ag Ba Ba Ag Ag Ag Ag Ba Ba Ag Ag Ag Ag Ba Ba Ag Ag Ag Ag Ba Ba Ag Ag Ag Ag Ba Ba Ag Ag Ag Ag Ba Ba Ag Ag Ag Ag Ba Ba Ag Ag Ag Ag Ba Ba Ag Ag", "substrate_atoms": 120, "positions_from_the_learned_potential_A": [[-13.59, -6.4, 7.45], [-11.65, -5.47, 7.9], [-11.65, -0.98, 9.07], [-7.77, -6.99, 9.35], [-13.6, -3.66, 9.96], [-11.65, -0.49, 11.19], [-11.65, -6.47, 11.59], [-11.65, -2.19, 12.7], [-7.76, -8.13, 13.01], [-13.59, -4.88, 13.94], [-11.65, -1.64, 14.87], [-7.76, -7.58, 15.19], [-11.64, -3.23, 16.38], [-7.77, -9.22, 16.7], [-13.52, -5.98, 17.68], [-11.65, -2.68, 18.54], [-7.78, -8.67, 18.85], [-11.72, -4.21, 20.07], [-13.64, -3.24, 20.37], [-13.83, -6.84, 20.95], [-9.71, -6.4, 7.45], [-7.77, -5.47, 7.9], [-7.77, -0.98, 9.07], [-9.71, 0.04, 9.35], [-9.72, -3.66, 9.96], [-7.77, -0.49, 11.19], [-7.77, -6.47, 11.59], [-7.76, -2.19, 12.7], [-9.71, -1.1, 13.01], [-9.71, -4.88, 13.94], [-7.76, -1.64, 14.87], [-9.71, -0.55, 15.19], [-7.77, -3.21, 16.47], [-9.7, -2.16, 16.75], [-9.82, -5.87, 17.55], [-7.78, -2.74, 18.72], [-9.73, -1.61, 18.9], [-7.81, -3.94, 20.54], [-9.9, -3.04, 20.65], [-9.75, -6.71, 20.56], [-5.83, -6.4, 7.45], [-9.71, 1.56, 7.9], [-3.89, -0.98, 9.07], [-5.83, 0.04, 9.35], [-5.84, -3.66, 9.96], [-3.88, -0.49, 11.19], [-9.71, 0.56, 11.59], [-3.88, -2.19, 12.7], [-5.82, -1.1, 13.01], [-5.82, -4.88, 13.94], [-3.88, -1.64, 14.87], [-5.82, -0.55, 15.19], [-3.89, -3.26, 16.36], [-5.83, -2.17, 16.76], [-5.9, -5.85, 17.46], [-3.85, -2.73, 18.52], [-5.78, -1.7, 18.95], [-3.79, -4.29, 19.99], [-5.68, -3.25, 20.57], [-5.93, -6.64, 20.55], [-7.77, 0.63, 7.45], [-5.83, 1.56, 7.9], [-5.83, 6.05, 9.07], [-1.94, 0.04, 9.35], [-7.78, 3.37, 9.96], [-5.83, 6.54, 11.19], [-5.83, 0.56, 11.59], [-5.82, 4.84, 12.7], [-1.94, -1.1, 13.01], [-7.76, 2.14, 13.94], [-5.82, 5.39, 14.87], [-1.94, -0.55, 15.19], [-5.79, 3.74, 16.31], [-1.92, -2.25, 16.65], [-7.74, 0.99, 17.74], [-5.77, 4.24, 18.46], [-1.87, -1.77, 18.8], [-5.8, 2.62, 19.89], [-7.65, 3.68, 20.34], [-7.69, 0.12, 21.1], [-3.89, 0.63, 7.45], [-1.95, 1.56, 7.9], [-13.59, -8.01, 9.07], [-15.53, -6.99, 9.35], [-3.9, 3.37, 9.96], [-13.59, -7.52, 11.19], [-1.94, 0.56, 11.59], [-13.59, -9.22, 12.7], [-15.53, -8.13, 13.01], [-3.88, 2.14, 13.94], [-13.59, -8.67, 14.87], [-15.53, -7.58, 15.19], [-13.59, -10.27, 16.44], [-15.5, -9.22, 16.71], [-3.74, 1.06, 17.66], [-13.61, -9.79, 18.71], [-15.56, -8.72, 18.87], [-13.64, -10.95, 20.55], [-4.1, 3.85, 20.63], [-3.32, 0.21, 20.72], [-11.65, -13.43, 7.45], [-15.53, -5.47, 7.9], [-9.71, -8.01, 9.07], [-11.65, -6.99, 9.35], [-11.66, -10.69, 9.96], [-9.71, -7.52, 11.19], [-15.53, -6.47, 11.59], [-9.71, -9.22, 12.7], [-11.65, -8.13, 13.01], [-11.65, -11.91, 13.94], [-9.71, -8.67, 14.87], [-11.65, -7.58, 15.19], [-9.71, -10.28, 16.34], [-11.68, -9.21, 16.74], [-11.61, -12.96, 17.58], [-9.73, -9.7, 18.48], [-11.66, -8.71, 18.91], [-9.66, -11.28, 19.88], [-11.48, -10.23, 20.61], [-11.68, -13.73, 20.78], [-6.18, 3.01, 32.87], [-0.73, 0.61, 32.36], [-2.96, -1.92, 32.66], [-2.81, 3.16, 32.48], [-5.08, 0.59, 32.14], [-5.48, 5.28, 31.5], [-2.83, 0.61, 30.35], [-14.99, -8.8, 29.7], [-5.64, 2.58, 29.52], [-11.18, -13.18, 29.28], [-1.77, -1.79, 29.33], [-2.39, 2.85, 28.65], [-5.59, 5.27, 27.28], [-6.17, 0.52, 26.66], [-2.58, 0.19, 26.63], [-8.1, 3.21, 26.34], [-4.55, 2.89, 26.21], [-16.87, -6.64, 25.48], [-2.38, 2.86, 24.39], [-2.88, -1.91, 23.66], [-5.09, 4.81, 23.0], [-5.03, 0.72, 23.57], [-1.43, 0.46, 23.41], [-7.75, 2.64, 22.79], [-12.0, -8.71, 32.87], [-12.37, -4.07, 32.36], [-14.61, -6.6, 32.66], [-8.64, -8.55, 32.48], [-10.91, -11.13, 32.14], [-11.3, -6.44, 31.5], [-14.47, -4.08, 30.35], [-9.16, -6.45, 29.7], [-11.46, -9.13, 29.52], [-11.18, -3.81, 29.28], [-13.41, -6.47, 29.33], [-8.21, -8.87, 28.65], [-11.39, -6.45, 27.27], [-11.99, -11.21, 26.58], [-14.2, -4.49, 26.61], [-14.01, -8.54, 26.45], [-10.37, -8.89, 26.27], [-10.92, -4.15, 25.55], [-8.15, -8.85, 24.48], [-14.69, -6.46, 23.79], [-11.11, -6.77, 23.67], [-10.83, -10.84, 23.28], [-13.11, -4.17, 23.32], [-13.53, -8.9, 23.03], [-6.18, -6.37, 32.87], [-6.55, -1.73, 32.36], [-8.78, -4.26, 32.66], [-8.64, 0.82, 32.48], [-10.91, -1.76, 32.14], [-5.48, -4.09, 31.5], [-8.65, -1.73, 30.35], [-9.16, 2.92, 29.7], [-5.64, -6.79, 29.52], [-5.36, -1.47, 29.28], [-7.59, -4.13, 29.33], [-8.21, 0.5, 28.65], [-5.54, -4.14, 27.3], [-11.95, -1.79, 26.61], [-8.37, -2.15, 26.62], [-8.12, -6.21, 26.43], [-10.34, 0.49, 26.27], [-5.14, -1.92, 25.56], [-8.28, 0.44, 24.42], [-8.63, -4.27, 23.82], [-5.23, -4.57, 23.52], [-10.59, -1.79, 22.91], [-7.21, -1.91, 23.38], [-7.81, -6.72, 22.78]], "relaxed_positions_A": [[-13.59, -6.4, 7.45], [-11.65, -5.47, 7.9], [-11.65, -0.98, 9.07], [-7.77, -6.99, 9.35], [-13.6, -3.66, 9.96], [-11.65, -0.49, 11.19], [-11.65, -6.47, 11.59], [-11.65, -2.19, 12.7], [-7.76, -8.13, 13.01], [-13.59, -4.88, 13.94], [-11.65, -1.64, 14.87], [-7.76, -7.58, 15.19], [-11.64, -3.28, 16.41], [-7.77, -9.24, 16.7], [-13.6, -5.98, 17.66], [-11.64, -2.75, 18.59], [-7.79, -8.72, 18.9], [-11.72, -4.25, 20.18], [-13.66, -3.28, 20.46], [-13.75, -6.86, 21.07], [-9.71, -6.4, 7.45], [-7.77, -5.47, 7.9], [-7.77, -0.98, 9.07], [-9.71, 0.04, 9.35], [-9.72, -3.66, 9.96], [-7.77, -0.49, 11.19], [-7.77, -6.47, 11.59], [-7.76, -2.19, 12.7], [-9.71, -1.1, 13.01], [-9.71, -4.88, 13.94], [-7.76, -1.64, 14.87], [-9.71, -0.55, 15.19], [-7.76, -3.22, 16.51], [-9.7, -2.16, 16.77], [-9.69, -5.9, 17.6], [-7.78, -2.72, 18.79], [-9.75, -1.6, 18.97], [-7.82, -3.91, 20.66], [-9.92, -3.03, 20.76], [-9.64, -6.7, 20.63], [-5.83, -6.4, 7.45], [-9.71, 1.56, 7.9], [-3.89, -0.98, 9.07], [-5.83, 0.04, 9.35], [-5.84, -3.66, 9.96], [-3.88, -0.49, 11.19], [-9.71, 0.56, 11.59], [-3.88, -2.19, 12.7], [-5.82, -1.1, 13.01], [-5.82, -4.88, 13.94], [-3.88, -1.64, 14.87], [-5.82, -0.55, 15.19], [-3.9, -3.29, 16.38], [-5.83, -2.16, 16.79], [-5.87, -5.9, 17.58], [-3.87, -2.77, 18.56], [-5.77, -1.68, 19.03], [-3.81, -4.32, 20.07], [-5.66, -3.23, 20.7], [-5.98, -6.66, 20.65], [-7.77, 0.63, 7.45], [-5.83, 1.56, 7.9], [-5.83, 6.05, 9.07], [-1.94, 0.04, 9.35], [-7.78, 3.37, 9.96], [-5.83, 6.54, 11.19], [-5.83, 0.56, 11.59], [-5.82, 4.84, 12.7], [-1.94, -1.1, 13.01], [-7.76, 2.14, 13.94], [-5.82, 5.39, 14.87], [-1.94, -0.55, 15.19], [-5.8, 3.7, 16.34], [-1.93, -2.24, 16.68], [-7.75, 1.01, 17.69], [-5.77, 4.2, 18.52], [-1.88, -1.77, 18.87], [-5.81, 2.59, 20.01], [-7.68, 3.66, 20.43], [-7.75, 0.09, 21.29], [-3.89, 0.63, 7.45], [-1.95, 1.56, 7.9], [-13.59, -8.01, 9.07], [-15.53, -6.99, 9.35], [-3.9, 3.37, 9.96], [-13.59, -7.52, 11.19], [-1.94, 0.56, 11.59], [-13.59, -9.22, 12.7], [-15.53, -8.13, 13.01], [-3.88, 2.14, 13.94], [-13.59, -8.67, 14.87], [-15.53, -7.58, 15.19], [-13.59, -10.29, 16.47], [-15.51, -9.21, 16.75], [-3.77, 1.05, 17.7], [-13.61, -9.79, 18.76], [-15.58, -8.7, 18.95], [-13.64, -10.99, 20.61], [-4.1, 3.86, 20.73], [-3.44, 0.17, 20.8], [-11.65, -13.43, 7.45], [-15.53, -5.47, 7.9], [-9.71, -8.01, 9.07], [-11.65, -6.99, 9.35], [-11.66, -10.69, 9.96], [-9.71, -7.52, 11.19], [-15.53, -6.47, 11.59], [-9.71, -9.22, 12.7], [-11.65, -8.13, 13.01], [-11.65, -11.91, 13.94], [-9.71, -8.67, 14.87], [-11.65, -7.58, 15.19], [-9.72, -10.32, 16.36], [-11.67, -9.2, 16.77], [-11.67, -12.98, 17.63], [-9.74, -9.75, 18.52], [-11.65, -8.69, 18.98], [-9.69, -11.36, 19.95], [-11.49, -10.23, 20.7], [-11.78, -13.75, 20.86], [-6.12, 3.03, 32.96], [-0.66, 0.63, 32.45], [-2.9, -1.9, 32.75], [-2.75, 3.18, 32.57], [-5.02, 0.61, 32.23], [-5.42, 5.3, 31.59], [-2.77, 0.63, 30.44], [-14.93, -8.78, 29.79], [-5.58, 2.6, 29.61], [-11.12, -13.16, 29.37], [-1.71, -1.77, 29.42], [-2.32, 2.87, 28.74], [-5.55, 5.29, 27.34], [-6.14, 0.53, 26.76], [-2.55, 0.19, 26.73], [-8.08, 3.2, 26.43], [-4.51, 2.88, 26.35], [-16.81, -6.58, 25.58], [-2.37, 2.87, 24.5], [-2.87, -1.88, 23.77], [-5.06, 4.86, 23.09], [-5.02, 0.76, 23.7], [-1.41, 0.49, 23.54], [-7.68, 2.72, 22.89], [-11.94, -8.69, 32.96], [-12.31, -4.05, 32.45], [-14.55, -6.58, 32.75], [-8.57, -8.53, 32.57], [-10.85, -11.11, 32.23], [-11.24, -6.42, 31.59], [-14.41, -4.06, 30.44], [-9.1, -6.43, 29.79], [-11.4, -9.11, 29.61], [-11.12, -3.79, 29.37], [-13.35, -6.45, 29.42], [-8.15, -8.85, 28.74], [-11.37, -6.45, 27.34], [-11.97, -11.2, 26.66], [-14.18, -4.48, 26.71], [-13.98, -8.53, 26.5], [-10.35, -8.88, 26.36], [-10.92, -4.17, 25.62], [-8.16, -8.88, 24.57], [-14.61, -6.45, 23.9], [-11.07, -6.81, 23.73], [-10.79, -10.86, 23.32], [-13.02, -4.18, 23.48], [-13.5, -8.93, 23.09], [-6.12, -6.35, 32.96], [-6.49, -1.71, 32.45], [-8.72, -4.24, 32.75], [-8.57, 0.84, 32.57], [-10.85, -1.74, 32.23], [-5.42, -4.07, 31.59], [-8.59, -1.71, 30.44], [-9.1, 2.94, 29.79], [-5.58, -6.77, 29.61], [-5.3, -1.45, 29.37], [-7.53, -4.11, 29.42], [-8.15, 0.52, 28.74], [-5.53, -4.13, 27.36], [-11.94, -1.78, 26.66], [-8.35, -2.13, 26.67], [-8.12, -6.2, 26.51], [-10.35, 0.52, 26.3], [-5.11, -1.89, 25.66], [-8.29, 0.49, 24.47], [-8.63, -4.25, 23.91], [-5.18, -4.47, 23.54], [-10.59, -1.78, 23.02], [-7.21, -1.9, 23.49], [-7.75, -6.7, 22.97]], "largest_force_eV_per_A": 0.014}, "run_times": ["structure search with the learned potential PET-MAD and D3 (192 atoms): 279 s on 16 vCPUs (Intel Xeon).", "r²SCAN+rVV10 relaxation of a slab in our DFT code, 2 runs (192 atoms): 1,447 to 3,657 s each on 60 vCPUs (AMD EPYC, Intel Xeon).", "r²SCAN+rVV10 single point of a slab in our DFT code, 3 runs (192 atoms): 1,554 to 2,615 s each on 60 vCPUs (Intel Xeon).", "r²SCAN+rVV10 relaxation of a slab in our DFT code, 9 runs (120 to 192 atoms): 1,508 to 10,878 s each on 16 vCPUs (AMD EPYC, Intel Xeon).", "r²SCAN+rVV10 single point of a slab in our DFT code, 3 runs (120 atoms): 1,011 to 1,374 s each on 16 vCPUs (Intel Xeon).", "r²SCAN+rVV10 relaxation of a slab in our DFT code (72 atoms): 243 s on 16 vCPUs (AMD EPYC).", "r²SCAN+rVV10 single point of a slab in our DFT code (72 atoms): 137 s on 16 vCPUs (Intel Xeon).", "a step, with no result as it stopped with an error, 4 runs: 4 to 6 s each on 16 vCPUs (AMD EPYC, Intel Xeon)."]}